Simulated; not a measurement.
{"formula": "La3ScMg2", "space_group": "P4/mmm", "property": "a calculation that gave no result", "of": {"calculation": "magnetocrystalline anisotropy", "settings": {"functional": "r2SCAN", "self-consistent": false}}, "method": {"name": "magnetocrystalline anisotropy, for the crystal as relaxed in r²SCAN", "program": "dft"}, "caution": "The crystal's structure or ground state is in some doubt; see the notes after the results.", "structure": {"cell": {"a": 3.951, "c": 12.124}, "sites": [["La", "1a", 0, 0, 0], ["La", "2g", 0, 0, 0.3313], ["Sc", "1d", 0.5, 0.5, 0.5], ["Mg", "2h", 0.5, 0.5, 0.1685]], "relaxed_in": "r²SCAN", "starting_structure": "a calculated one from the Alexandria database"}, "ground_state": {"method": "r²SCAN", "program": "dft", "energy_above_hull_meV_per_atom": 46, "magnetic_order": "ferrimagnetic", "kind_of_order_is_decided_in_this_method": false}, "notes_on_the_results": {"notes": ["The anisotropy is not settled, since the spins' response to spin–orbit coupling could not be solved.", "The remaining notes are on the crystal's structure and ground state.", "The magnetic order is undecided, since the lowest states are too close to rank with confidence. DFT often gives a metal weak moments that the real one lacks, so this one's may not be real."]}, "run_times": {"this_calculation": ["r²SCAN single point with force-theorem magnetic anisotropy, stopped by an error (6 atoms, 200 k-points, spin-polarised): 24 s on 16 vCPUs (AMD EPYC)."]}}